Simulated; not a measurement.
{"formula": "Ba4Se3S", "space_group": "R-3m", "property": "Seebeck coefficient against doping and temperature", "of": {"carriers": "holes"}, "method": {"name": "Boltzmann equation at a constant relaxation time, on r²SCAN's bands with spin–orbit coupling and without rVV10", "program": "The DFT code and BoltzTraP2 26.3.1", "known_error": "In our only tests with gaps over 1 eV in r²SCAN, on three oxides and TiCoSb, whose gaps reach 2.2 eV, it fell short of all 14 measured coefficients, typically by a third. Our checks add no k-points between the lines that a note describes, so a value can occasionally be off by several times what they show, above all where many bands cross near an edge, as in a supercell."}, "notes": ["Each mass is that of one parabolic band with as many holes and the same conductivity or Seebeck coefficient.", "The values without an axis are for grains of all orientations side by side.", "While one sign of carrier conducts, the coefficient depends on how the relaxation time changes with energy, and not on its length. The second set of values has scattering in proportion to the density of states, which in doped crystals missed measurements by more, nearly always falling short, and sometimes had the wrong sign.", "Doping only moves the Fermi level in the static crystal's bands, which is crude at 10²¹ per cm³. Phonon drag and polarons are left out, and whether the crystal can be so doped or so heated isn't calculated.", "The remaining notes are on the crystal's structure and ground state.", "The gap in r²SCAN+rVV10 is typically 20 to 30% too narrow, by our tests."], "caution": "Some of these results are doubtful; see the notes after them.", "values": {"net_doping_per_cm3": [1e+18, 1e+19, 1e+20, 1e+21], "seebeck_coefficient_microvolt_per_K": {"300 K": [540, 345, 169, 82], "600 K": [667, 469, 280, 128], "900 K": [738, 540, 345, 168]}, "seebeck_coefficient_with_scattering_by_density_of_states_microvolt_per_K": {"300 K": [448, 257, 98, 3], "600 K": [567, 370, 182, 42], "900 K": [639, 441, 247, 81]}, "seebeck_coefficient_by_axis_microvolt_per_K": {"a": {"300 K": [542, 348, 174, 84], "600 K": [674, 476, 286, 133], "900 K": [743, 545, 350, 172]}, "c": {"300 K": [534, 338, 156, 75], "600 K": [647, 450, 259, 110], "900 K": [720, 522, 328, 156]}}, "conductivity_over_relaxation_time_1e18_per_ohm_m_s": {"300 K": [0.03, 0.3, 2.8, 20], "600 K": [0.023, 0.23, 2.2, 17], "900 K": [0.018, 0.18, 1.7, 15]}, "conductivity_over_relaxation_time_by_axis_1e18_per_ohm_m_s": {"a": {"300 K": [0.032, 0.31, 3.0, 23], "600 K": [0.025, 0.25, 2.5, 20], "900 K": [0.02, 0.2, 2.0, 17]}, "c": {"300 K": [0.026, 0.26, 2.4, 14], "600 K": [0.018, 0.18, 1.7, 12], "900 K": [0.013, 0.13, 1.2, 9.6]}}, "fermi_level_below_the_valence_band_top_eV": {"300 K": [-0.09, -0.03, 0.05, 0.18], "600 K": [-0.25, -0.14, -0.01, 0.15], "900 K": [-0.46, -0.28, -0.1, 0.11]}, "conductivity_mass_in_electron_masses": {"300 K": [0.95, 0.95, 1.0, 1.4], "600 K": [1.2, 1.2, 1.3, 1.6], "900 K": [1.6, 1.6, 1.6, 1.9]}, "seebeck_mass_in_electron_masses": {"300 K": [1.4, 1.5, 1.6, 2.8], "600 K": [1.9, 1.9, 2.0, 2.4], "900 K": [2.2, 2.2, 2.2, 2.4]}, "highest_power_factor_over_relaxation_time_1e10_W_per_m_K2_s": {"300 K": 13, "600 K": 28, "900 K": 41}, "doping_at_that_power_factor_per_cm3": {"300 K": 1e+21, "600 K": 8e+20, "900 K": 1e+21}, "seebeck_coefficient_at_that_power_factor_microvolt_per_K": {"300 K": 82, "600 K": 139, "900 K": 168}, "with_a_coefficient_of_at_least_100_microvolt_per_K": {"highest_power_factor_over_relaxation_time_1e10_W_per_m_K2_s": {"300 K": 9.2}, "doping_at_that_power_factor_per_cm3": {"300 K": 4e+20}, "seebeck_coefficient_at_that_power_factor_microvolt_per_K": {"300 K": 100}}, "gap_of_these_bands_eV": 2.25}, "structure": {"cell": {"a": 4.633, "c": 45.418}, "sites": [["Ba", "6c", 0, 0, 0.127], ["Ba", "6c", 0, 0, 0.3757], ["Se", "3a", 0, 0, 0], ["Se", "6c", 0, 0, 0.2487], ["S", "3b", 0, 0, 0.5]], "relaxed_in": "r²SCAN+rVV10", "starting_structure": "a guess, made by putting other elements into another crystal's structure, and relaxing or resizing it with learned potentials"}, "ground_state": {"method": "r²SCAN+rVV10", "program": "dft", "energy_above_hull_meV_per_atom": 3, "magnetic_order": "none"}, "notes_on_the_results": {"notes": ["The bands have a gap of 2.25 eV, against a gap of 2.37 eV without spin–orbit coupling.", "The sums count the calculated bands' states within 1.2 eV of the band edges, with BoltzTraP2's limit on the Fermi function's argument (fd._FD_XMAX) set to 60. For the second set, our script finds the mean squared velocity at each energy in bins of 0.005 meV, on up to eight randomly shifted k-meshes.", "BoltzTraP2 interpolated the bands from 673 k-points that symmetry leaves distinct, and misses further points near the edges by about 1 meV. The crystal's lattice planes lie up to 15.1 Å apart, so each k-point near a band edge was put on a line of 16 across the zone, at right angles to those planes. As a check, the sums were repeated with lines of half as many, and with a Fourier series that is smoother from one line to the next, each time with other random shifts. That changes the given tables of Seebeck coefficients and conductivities by 3% or less, with a coefficient's size taken as at least 86 μV/K and at most 500.", "The highest power factor is sought among the dopings of 10¹⁷ to 10²¹ per cm³ that give the coefficient the carriers' own sign, and leave the Fermi level within 0.5 eV of the gap. At 300 and 900 K it is still rising at one of those limits. At 300 K its coefficient is under 100 μV/K in size, so the carriers' own conduction of heat would leave a poor thermoelectric."]}, "run_times": {"this_property": ["r²SCAN single point, 2 runs (8 atoms): 6 s (49 k-points) and 10 s (128 k-points) on 4 vCPUs (AMD EPYC).", "r²SCAN single point with band energies, 2 runs (8 atoms, 49 k-points): 8 s (bands at 9 k-points) and 12 s (bands at 35 k-points) on 4 vCPUs (AMD EPYC).", "r²SCAN+SOC single point with band energies, 3 runs (8 atoms, 49 k-points): from 10 s (bands at 20 k-points) to 31 s (bands at 129 k-points) on 16 vCPUs (AMD EPYC), summing to 70 s.", "r²SCAN+SOC single point with band energies, 2 runs (8 atoms, 49 k-points, bands at 231 k-points): 45 to 52 s each on 16 vCPUs (Intel Xeon).", "BoltzTraP2, band interpolation and Boltzmann transport, 3 runs (8 atoms, 12 bands): from 15 s (341 irreducible k-points) to 35 s (673 irreducible k-points) on 4 vCPUs (AMD EPYC), summing to 77 s.", "Together these used 52 vCPU-minutes."]}}